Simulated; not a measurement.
{"formula": "Ti4Ga5Al", "space_group": "P4/m", "property": "vacancy", "of": {"defect": "Ti vacancy", "charge": 0}, "method": {"name": "r²SCAN supercell, relaxed in a fixed cell", "program": "dft", "known_error": "In 25 pure metals the vacancy's energy was 0.3 eV from the measured one on average and up to 1.1 eV off; no alloy or metallic compound was checked, and of magnetic compounds only two oxides, whose O vacancies were 0.3 and 0.9 eV too high."}, "notes": ["It is in a supercell of 60 atoms that repeats every 9.7 Å.", "In the compound the chemical potential of Ti is at most its element's, and wherever it is lower, the vacancy costs less by as much."], "structure": {"cell": {"a": 6.243, "c": 4}, "sites": [["Ti", "4j", 0.1952, 0.3725, 0], ["Ga", "1a", 0, 0, 0], ["Ga", "4k", 0.1068, 0.681, 0.5], ["Al", "1d", 0.5, 0.5, 0.5]], "relaxed_in": "r²SCAN", "starting_structure": "a calculated one, made by putting other elements into a structure from the Materials Project or the Crystallography Open Database and relaxing it with the learned potential PET-OMat"}, "values": {"formation_energy_with_its_atom_put_in_its_element_eV": 2.05, "the_same_with_no_atom_moved_eV": 2.34, "element_as": "ω-Ti (space group P6/mmm, lower in r²SCAN than its usual form)", "change_of_net_moment_muB": 0.0}, "ground_state": {"method": "r²SCAN", "program": "dft", "energy_above_hull_meV_per_atom": 0, "magnetic_order": "none"}, "notes_on_the_results": {"notes": ["Relaxing moves the nearest atoms: 7 Ga by 0.01 to 0.34 Å inwards; 2 Al by 0.01 Å inwards; 3 Ti by 0.03 Å inwards on average.", "A learned potential (PET-OMat) gave DFT its first guess, and found no other low minimum by pushing the atoms around this vacancy. From the undistorted crystal, DFT reached the same energy."]}, "run_times": {"this_property": ["The learned potential PET-OMat, relaxations of a supercell with a vacancy (59 atoms, 1 defect position): 26 s on 16 vCPUs (AMD EPYC).", "r²SCAN relaxation in a fixed cell, 3 runs (3×3×3 k-mesh): from 66 s (60 atoms, 4 steps) to 84 s (59 atoms, 5 steps) on 16 vCPUs (AMD EPYC), summing to 3.7 min.", "r²SCAN single point, 7 runs: from 40 s (10 atoms, 1,008 k-points) to 4.7 min (59 atoms, 168 k-points) on 16 vCPUs (AMD EPYC), summing to 17 min.", "r²SCAN single point (10 atoms, 162 k-points): 13 s on 4 vCPUs (AMD EPYC).", "Together these used 5.7 vCPU-hours.", "Its runs, timed or not, include those on the perfect crystal, but not any shared ones behind its element's energy."]}}